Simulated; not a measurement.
{"formula": "BaPb2(CO3)2F2", "space_group": "R-3m", "property": "refractive index and optical absorption", "method": {"name": "r²SCAN with spin–orbit coupling, by independent particles, with the shift that would give HSE06's gap without the coupling, and without excitons, local fields or phonons", "program": "dft", "known_error": "In our tests it missed 15 measured gaps of compounds of Tl, Pb or Bi by 0.4 eV on average, mostly too low, and eight refractive indices were 4% too high."}, "notes": ["Each transition is smeared by 0.1 eV, which limits how well an onset is placed.", "Local fields would lower the index and the absorption most for light polarised perpendicular to its layers. In our tests on four layered semiconductors, that index less the one within the layers was 0.2 to 0.6 too high, so a large birefringence may be half the real one, and a small one many times too small or of the wrong sign.", "In our tests on five halides of Tl or Pb, HSE06's gap with the coupling was 0.4 to 1.0 eV narrower than the measured one.", "The remaining notes are on the crystal's structure and ground state.", "The gap in r²SCAN+rVV10 is typically 20 to 30% too narrow, by our tests.", "With spin–orbit coupling a gap in r²SCAN+rVV10 is usually too narrow, so it needn't be nearer the real one than the gap without."], "values": {"refractive_index_at_long_wavelengths": 1.93, "electronic_permittivity": 3.73, "refractive_index_at_589_nm": 1.98, "refractive_index_at_589_nm_by_polarisation": {"across c": 2.05, "along c": 1.83}, "birefringence_at_long_wavelengths": 0.194, "birefringence_at_589_nm": 0.218, "abbe_number": 28, "onset_of_direct_absorption_at_1_per_μm_eV": 5.05, "onset_above_band_gap_eV": 0.03, "onset_of_direct_absorption_at_10_per_μm_eV": 5.05, "direct_absorption_at_589_nm_per_μm": 0, "efficiency_of_an_ideal_solar_cell_0.5_μm_thick_by_direct_absorption_percent": 0.0}, "structure": {"cell": {"a": 5.149, "c": 23.158}, "sites": [["Ba", "3a", 0, 0, 0], ["Pb", "6c", 0, 0, 0.2149], ["C", "6c", 0, 0, 0.4299], ["O", "18h", 0.1442, 0.8558, 0.5691], ["F", "6c", 0, 0, 0.3106]], "relaxed_in": "r²SCAN+rVV10", "starting_structure": "a measured one from the Crystallography Open Database"}, "ground_state": {"method": "r²SCAN+rVV10", "program": "dft", "energy_above_hull_meV_per_atom": 0, "magnetic_order": "none"}, "notes_on_the_results": {"notes": ["Every transition is moved up by 0.70 eV, which without the coupling would make the least direct gap 5.45 eV, as in HSE06. The coupling narrows r²SCAN's least direct gap by 0.40 eV, to 4.35 eV, which the shift makes 5.05 eV. It narrows r²SCAN's band gap by 0.41 eV, and the same change turns the 5.43 eV in HSE06 into 5.02 eV.", "Up to 12 eV, the mean ε₂, smoothed, has peaks of 4.3 at 5.2 eV, 3.7 at 6.0 eV, 5.7 at 8.7 eV and 2.2 at 11.3 eV.", "Without the coupling, by the same functional and shift, absorption would reach 1 per μm at 5.45 eV, which is 0.02 eV above its band gap of 5.43 eV; the index at 589 nm would be 1.95; the Abbe number would be 32.1; a film's efficiency would be 0.0%."]}, "run_times": {"this_property": ["r²SCAN single point, 2 runs (13 atoms): 7 s (49 k-points) and 12 s (196 k-points) on 4 vCPUs (AMD EPYC).", "r²SCAN single point with band energies, 3 runs (13 atoms, 49 k-points): from 10 s (bands at 30 k-points) to 13 s (bands at 52 k-points) on 4 vCPUs (AMD EPYC), summing to 35 s.", "HSE06 single point with band energies (13 atoms, 32 k-points, bands at 4 k-points): 13 s on 16 vCPUs (AMD EPYC).", "r²SCAN+SOC single point with band energies (13 atoms, 49 k-points, with a search for the band edges over many further k-points): 15 s on 16 vCPUs (AMD EPYC).", "r²SCAN+SOC single point with independent-particle optics (13 atoms, 108 k-points, 6,912-point k-mesh for the optics, 88 empty bands): 46 min on 16 vCPUs (AMD EPYC).", "r²SCAN single point with independent-particle optics (13 atoms, 108 k-points, 6,912-point k-mesh for the optics, 44 empty bands): 2.2 min on 16 vCPUs (AMD EPYC).", "r²SCAN single point with independent-particle optics (13 atoms, 108 k-points, 44 empty bands): 6.9 min on 4 vCPUs (AMD EPYC).", "Together these used 13 vCPU-hours."]}}